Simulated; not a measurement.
{"property": "local vibrational modes of a defect", "host": "germanium", "formula": "Ge", "defect": "S on a site of Ge paired with an interstitial H", "symbol": "S_Ge–H_i", "charge": "+1", "space_group_of_the_host": "Fd-3m", "series": ["Local modes of an interstitial H paired with another defect, in germanium", "Local modes of S_Ge–H_i in germanium, by charge", "Local modes of S_Ge–H_i(+1) across hosts"], "method": "Every value is calculated by DFT, and not measured, in the plane-wave PAW program VASP 6.6.1, and is in the meta-GGA r²SCAN unless it's under another method's name. The cell has 64 sites, on the measured lattice (at 298 K, doi:10.1107/S0021889875010965), with a shifted 2×2×2 k-mesh, a cutoff of 500 eV and the PAW files Ge_d, H_GW and S_GW. Its charge has a uniform background, and its forces no correction for that. Each run began with a rough one in PBEsol, from neutral atoms, whose mismatch in charge can set off a BRMIX warning there. The form and spin that it starts from were the lowest at this charge in HSE06, in a search of many sites, shapes and spins in our DFT code, on an earlier build, in which this charge is stable for some Fermi levels. That leaves out states whose carrier spreads into the host's bands. Such a search misses a lower form in about 4% of cases. r²SCAN relaxed that start, and moved each light atom (H#1 and S#2) by ±0.02 Å along three axes. The other force constants began as the perfect supercell's in r²SCAN, with guessed springs for new bonds. Those that a local mode needs were then calculated, by further moves along it, until at least 95% of it lay along calculated moves. That analysis is by our own code. To compare methods, r²SCAN, the screened hybrid HSE06 and the GGAs PBEsol and RPBE were each set to relax the defect in a cell of 64 sites with one k-point, and to move it there along the highest of those modes, up to three (only the highest of a degenerate set), allowing for a small change in their shape. All keep that one lattice. Each method's own would change its values. A stretch's anharmonic levels solve Schrödinger's equation on r²SCAN's curve along that mode alone. That leaves out its coupling to bends, rotation and the neighbours' own motion, which matters most for H between two atoms or in a strong hydrogen bond. There is no dispersion term, spin–orbit coupling, temperature or zero-point expansion of the lattice.", "lab_check": "For modes of H, r²SCAN passed a check against 43 measured lines, mostly stretches, in Si, Ge, III–V and II–VI compounds and oxides. Taking the anharmonic fundamental where one is given, it was 3.3% off on average and 12% at worst, and its changes between defects in one host were 15% off, with the right sign in all 61 that were over 3%. Ten of those stretches have only a harmonic value, which was 5% too high on average. With the same anharmonic shifts, HSE06 was about 4% off (mostly too high), PBEsol 6% (mostly too low) and RPBE 3%. For modes of heavier atoms, r²SCAN passed a check against 45 measured lines in semiconductors, with none in an oxide. It found no mode for one. Its harmonic values of the rest were 2.0% off on average and 9% at worst, and its changes between defects in one host were 8% off, with the right sign in 269 of the 270 that were over 3%. HSE06 was about 2% off, and PBEsol and RPBE 3 to 4% too low. Over both H and heavier atoms, 45 isotope shifts were 4.6% off. Most of the measured lines were read in abstracts, reviews and tables, and no mode in a gap of the host's bands was among them.", "known_error": "No larger cell was tried in this host. In silicon, a cell of this size with this k-mesh mostly gave wavenumbers up to 3% lower than one of 216 sites, and another structure for H beside Pt or Ag. Harder PAW files at 950 eV changed 115 defects' modes by 0.5% on average and 7% at most. Moving every atom changed three defects' by at most 0.2%. A mode near a band's edge can count as local in one cell and not in another, and one can be missed if it's weakly localised, above all in a gap, or if it lies mostly on a displaced neighbour. Under 1,000 cm⁻¹ HSE06's values, which come from its forces, are now and then rough. ", "definitions": "A local mode here lies outside the perfect crystal's phonon bands (over 1% above their top, or in a gap and 2.5% clear of them), and has at least 30% of its kinetic energy on the light atoms and their neighbours. The defect's other atoms may have modes of their own, which are given apart, and only where they were calculated and lie over 2% above the bands. The point group is that of the atoms within about 3 Å of the defect, to 0.05 Å. Modes that it makes degenerate are given as one, at their mean, since the cell's shape and its k-points can split them, and can lower the point group too. Wavenumbers are harmonic unless they're called anharmonic, and are for each element's commonest isotope. Whether a mode shows in infrared absorption or Raman scattering isn't calculated. A light atom's force constants and own wavenumbers are with every other atom held, along its three principal axes, and aren't lines of a spectrum. Its quartiles are those of the wavenumbers among which its kinetic energy along that axis is shared once all atoms move. Inside the host's bands these are rough, since they rest mostly on the perfect crystal's force constants, and are no sharp lines. A small v is a vacancy.", "notes": ["A light atom's bond is 1.0% off that of the search, whose cell had 216 sites, so this cell may be too small for it."], "structure_in_r²SCAN": {"shape": "One H lies between the sites, with 1 Ge at 1.52 Å. One S lies between the sites, with 1 H at 2.18 Å and 3 Ge at 2.39 Å. A 4-fold site of Ge is empty, 1.16 Å from the H and 1.02 Å from the S. Those two atoms are 2.18 Å apart.", "point_group": "C3v", "atoms_Å": {"H#1": "0.000 0.000 0.000", "S#2": "1.258 1.259 1.259", "Ge#3": "-0.878 -0.878 -0.878", "Ge#4": "2.185 -0.743 2.185", "Ge#5": "-0.743 2.186 2.185", "Ge#6": "2.184 2.185 -0.743"}, "largest_force_left_eV/Å": 0.002}, "electrons_in_r²SCAN": {"net_spin_μB": 0, "least_gap_within_one_spin_at_the_k_point_eV": 0.71, "energies_of_other_net_spins_above_it_unrelaxed_with_64_sites_and_one_k_point_eV": {"2 μB": 0.79}}, "top_of_the_host's_phonon_bands_in_r²SCAN": "297 cm⁻¹, from the force constants of a perfect cell of 216 sites.", "local_modes": [{"r²SCAN_wavenumber_cm⁻¹": 2127, "degeneracy": 1, "lies": "617% above the host's phonon bands", "motion": "It mainly stretches Ge#3–H#1.", "shares_of_its_kinetic_energy": {"H#1": 0.99}, "moves_for_a_longest_of_1": {"H#1": "0.58 0.58 0.58"}, "changes_of_bonds_with_those_moves": {"H#1–Ge#3": 1.01, "H#1–S#2": -1.0}, "direction_of_H#1's_move": "0° from a ⟨111⟩ direction", "isotopes_in_r²SCAN": [{"change": "D in place of H at H#1", "wavenumber_cm⁻¹": 1514, "shift_cm⁻¹": -613.6, "ratio_of_H's_to_D's": 1.405}], "anharmonic_in_r²SCAN": {"fundamental_cm⁻¹": 2024, "change_from_the_harmonic_%": -4.9, "first_overtone_cm⁻¹": 3938, "fundamental_with_D_cm⁻¹": 1462, "ratio_of_H's_to_D's": 1.384, "change_in_Ge#3–H#1_in_Å_and_energy_in_eV": ["-0.321 1.442", "-0.161 0.276", "0.000 0.000", "0.161 0.165", "0.321 0.507", "0.482 0.876"]}, "by_method_with_64_sites_and_one_k_point_cm⁻¹": {"r²SCAN": 2112, "HSE06": 2158, "PBEsol": 1982, "RPBE": 2060}, "methods'_range_as_%_of_their_mean": 8.5}, {"r²SCAN_wavenumber_cm⁻¹": 541, "degeneracy": 2, "split_in_this_cell_into_cm⁻¹": [541, 540], "lies": "82% above the host's phonon bands", "motion": "H#1 moves across its bond to Ge#3: a bend, or wag.", "shares_of_its_kinetic_energy": {"H#1": 0.97}, "isotopes_in_r²SCAN": [{"change": "D in place of H at H#1", "wavenumber_cm⁻¹": 390, "shift_cm⁻¹": -150.5, "ratio_of_H's_to_D's": 1.386}], "by_method_with_64_sites_and_one_k_point_cm⁻¹": {"r²SCAN": 537, "HSE06": 555, "PBEsol": 523, "RPBE": 522}, "methods'_range_as_%_of_their_mean": 6.2}, {"r²SCAN_wavenumber_cm⁻¹": 306, "degeneracy": 2, "split_in_this_cell_into_cm⁻¹": [306, 306], "lies": "3% above the host's phonon bands", "shares_of_its_kinetic_energy": {"S#2": 0.53, "Ge#4": 0.08, "Ge#5": 0.08, "Ge#6": 0.08}, "isotopes_in_r²SCAN": [{"change": "³⁴S in place of ³²S at S#2", "wavenumber_cm⁻¹": 302, "shift_cm⁻¹": -4.4}], "by_method_with_64_sites_and_one_k_point_cm⁻¹": {"r²SCAN": 305, "HSE06": 315, "PBEsol": 296, "RPBE": 305}, "methods'_range_as_%_of_their_mean": 6.0}], "light_atoms_in_r²SCAN": [{"atom": "H#1", "neighbours_Å": {"Ge#3": 1.521}, "principal_axes": [{"axis": "-0.58 -0.58 -0.58", "force_constant_eV/Å²": 16.6, "own_wavenumber_cm⁻¹": 2115, "quartiles_cm⁻¹": [2130, 2130, 2130]}, {"axis": "0.18 -0.78 0.60", "force_constant_eV/Å²": 1.06, "own_wavenumber_cm⁻¹": 534, "quartiles_cm⁻¹": [540, 540, 540]}, {"axis": "-0.80 0.24 0.55", "force_constant_eV/Å²": 1.05, "own_wavenumber_cm⁻¹": 533, "quartiles_cm⁻¹": [540, 540, 540]}], "harmonic_zero_point_energy_saved_by_D_meV": 57}, {"atom": "S#2", "neighbours_Å": {"H#1": 2.18, "Ge#5": 2.392, "Ge#6": 2.392, "Ge#4": 2.392}, "principal_axes": [{"axis": "0.82 -0.40 -0.42", "force_constant_eV/Å²": 8.73, "own_wavenumber_cm⁻¹": 272, "quartiles_cm⁻¹": [270, 310, 310]}, {"axis": "0.01 -0.71 0.70", "force_constant_eV/Å²": 8.73, "own_wavenumber_cm⁻¹": 272, "quartiles_cm⁻¹": [270, 310, 310]}, {"axis": "0.58 0.58 0.58", "force_constant_eV/Å²": 3.02, "own_wavenumber_cm⁻¹": 160, "quartiles_cm⁻¹": [150, 160, 180]}]}], "bonds_by_method_with_64_sites_and_one_k_point_Å": {"H#1–Ge#3": {"r²SCAN": 1.522, "HSE06": 1.52, "PBEsol": 1.544, "RPBE": 1.532}, "S#2–H#1": {"r²SCAN": 2.143, "HSE06": 2.149, "PBEsol": 2.138, "RPBE": 2.142}}, "host_crystal": {"primitive_cell_Å": ["0.0000 2.8289 -2.8289", "-2.8285 -2.8288 0.0000", "0.0000 2.8289 2.8289"], "supercell_matrices": {"64 sites": [[2, 4, 2], [2, 0, 2], [2, 0, -2]]}}, "run_times": ["r²SCAN relaxation, force constants and local modes, in VASP, in the small cell, on a 2×2×2 k-mesh (65 atoms): 9,232 s on 32 vCPUs (AMD EPYC).", "r²SCAN relaxation and displacements, in VASP, in the small cell (65 atoms): 1,936 s on 16 vCPUs (AMD EPYC).", "HSE06 relaxation and displacements, in VASP, in the small cell (65 atoms): 3,391 s on 32 vCPUs (Intel Xeon).", "PBEsol relaxation and displacements, in VASP, in the small cell (65 atoms): 752 s on 16 vCPUs (Intel Xeon).", "RPBE relaxation and displacements, in VASP, in the small cell (65 atoms): 739 s on 16 vCPUs (AMD EPYC).", "r²SCAN single point at another spin, in VASP, in the small cell (65 atoms): 158 s on 32 vCPUs (Intel Xeon)."]}